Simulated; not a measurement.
{"formula": "HfFeRhAl", "space_group": "F-43m", "property": "magnetic ground state among collinear orders", "method": {"name": "r²SCAN", "program": "dft", "known_error": "On insulators without a U in our tests, it told rightly whether a magnet has a net moment or is an antiferromagnet in 124 of 135, missed measured ordered moments by 0.4 μB on average, and gave an order to 9 of 22 that really have none. Its competing phases and elements may have used one too. Put on one zero, their energies agreed within 0.13 meV per atom in nine of ten, but about one magnetic run in fifty ended in another state."}, "notes": ["The moments are spins alone, and a site's is that within a sphere whose radius is about 0.4 of its atom's shortest bond.", "The values with spin–orbit coupling rest on a further run, with no atom moved and the spins started along c. All the others leave it out.", "r²SCAN puts the magnetic metals Cr, Fe and Co too low in energy beside many of their compounds, so one that has been made can seem unstable, most of all where that element is among its competing phases."], "caution": "Some of these results are doubtful; see the notes after them.", "values": {"magnetic_order": "antiferromagnetic", "kind_of_order_is_decided_in_this_method": true, "net_moment_μB_per_formula_unit": 0.0, "site_moments_μB": {"Fe": [0.73, -0.73]}, "with_spin_orbit": {"sizes_of_spin_moments_μB": {"Fe": 0.73}}, "without_it_on_the_same_k_points": {"sizes_of_spin_moments_μB": {"Fe": 0.73}}}, "structure": {"cell": {"a": 6.133}, "sites": [["Hf", "4a", 0, 0, 0], ["Fe", "4c", 0.25, 0.25, 0.25], ["Rh", "4d", 0.75, 0.75, 0.75], ["Al", "4b", 0.5, 0.5, 0.5]], "relaxed_in": "r²SCAN", "starting_structure": "a calculated one from the Open Quantum Materials Database"}, "ground_state": {"method": "r²SCAN", "program": "dft", "energy_above_hull_meV_per_atom": 60}, "notes_on_the_results": {"notes": ["Spins are opposed in half of the Fe–Fe pairs at 4.34 Å and in all at 6.13 Å. The spins form alternating (111) layers, 3.5 Å apart.", "This is the lowest state found from six collinear starts. With the two compared states relaxed and with the full k-points, this state lies 7.6 meV per Fe below the state without moments.", "Calculated moments can open a gap as narrow as this crystal's in one that is really a metal, as r²SCAN's do in TaSe₂, though a real gap may also be wider."]}}